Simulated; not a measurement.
{"formula": "AlPS4", "space_group": "P-42c", "property": "lattice thermal conductivity", "of": {"temperature_K": 300}, "method": {"name": "the phonons' Boltzmann equation with three-phonon, four-phonon and isotope scattering, and wave-like tunnelling between branches, on forces from r²SCAN+rVV10", "program": "The DFT code, phono3py 4.13 and FourPhonon 1.3, with our own scripts for the force constants", "known_error": "In our test of r²SCAN+rVV10 near 300 K on 14 crystals of layers or chains, and none of molecules, it was typically a factor of 1.4 from the measured value, and mostly too high."}, "notes": ["The crystal is taken as perfectly ordered, and any mixing of its elements on one kind of site, as in a solid solution, would usually lower the conductivity, and greatly if their masses differ widely.", "The conductivity is a mean over directions, for the perfect lattice as it is at 0 K, whether or not that survives to this temperature.", "The force constants were fitted to the forces in 118 randomly displaced supercells, with Born charges found by perturbation theory with r²SCAN.", "Across weak bonds the value is the least sure: in three layered crystals, other random supercells moved it by 11 to 24%, and the ratio of the best direction to the worst by up to 37%.", "The strongest bonds set the cubic forces' share, which says little of a loosely held atom.", "The carriers' medians are weighted by the heat that each mode carries, and that of the free path needn't be the product of the other two. These medians follow whichever modes still carry the heat, so more scattering can raise them.", "The carriers' speed along a direction is only its part that way, and the figures that name no direction are of the mean.", "Branches are counted from the lowest at each wavevector.", "The phonons' mesh has 847 wavevectors, and a listed mode's share of the heat is that of all its equivalent wavevectors together. The modes nearest Γ also stand for the longer waves that the mesh misses, so their shares, and those of the lowest frequencies, depend on the mesh. The four-phonon rates are sampled at random, so the lifetime and share of a mode that is scattered mostly that way can be far off.", "Tunnelling between branches is in the conductivity, and is left out of the shares of the heat and of the medians.", "The grains' walls are taken to scatter every phonon. The values by axis within one grain have the bulk crystal's tunnelling.", "Wavevectors q are in the reciprocal axes of the conventional cell.", "The remaining notes are on the crystal's structure and ground state.", "The gap in r²SCAN+rVV10 is typically 20 to 30% too narrow, by our tests."], "caution": "Some of these results are doubtful; see the notes after them.", "structure": {"cell": {"a": 5.678, "c": 8.967}, "sites": [["Al", "2a", 0, 0, 0.25], ["P", "2b", 0.5, 0, 0.25], ["S", "8n", 0.2042, 0.2764, 0.6235]], "relaxed_in": "r²SCAN+rVV10", "starting_structure": "a calculated one from the Materials Project"}, "values": {"conductivity_W_per_m_K": 4.6, "conductivity_by_axis_W_per_m_K": {"a": 6.5, "b": 6.5, "c": 0.74}, "isotopically_pure_conductivity_W_per_m_K": 4.7, "conductivity_in_100_nm_grains_W_per_m_K": 4.0, "conductivity_by_axis_within_one_100_nm_grain_W_per_m_K": {"a": 5.7, "b": 5.7, "c": 0.61}, "frequency_below_which_heat_is_carried_in_100_nm_grains_cm-1": {"50%": 191, "90%": 325}, "percent_of_heat_by_the_lowest_three_branches_in_100_nm_grains": 18, "lattice_thermal_diffusivity_mm2_per_s": 3.3, "isochoric_heat_capacity_MJ_per_m3_K": 1.41, "heat_carriers": {"median_free_path_nm": 14, "median_speed_km_per_s": 3.9, "median_lifetime_ps": 3.1, "percent_of_heat_capacity_that_carries_half_the_heat": 4.9}, "heat_carriers_along_the_best_direction": {"median_speed_km_per_s": 3.9, "median_lifetime_ps": 3.0, "percent_of_heat_capacity_that_carries_half_the_heat": 2.2}, "heat_carriers_along_the_worst_direction": {"median_speed_km_per_s": 1.6, "median_lifetime_ps": 7.0, "percent_of_heat_capacity_that_carries_half_the_heat": 0.52}, "frequency_below_which_heat_is_carried_cm-1": {"50%": 191, "90%": 325}, "percent_of_heat_by_frequency_cm-1": {"0 to 50": 17, "50 to 100": 10, "100 to 150": 13, "150 to 200": 18, "200 to 250": 4, "250 to 300": 14, "300 to 350": 15, "350 to 400": 4, "over 400": 5}, "percent_of_heat_by_branch": {"1": 6, "2": 8, "3": 6, "4": 2, "5": 1, "6": 1, "7 to 36": 76}, "modes_that_carry_the_most_heat": [{"branch": 3, "at": "q = (1/11, 0, 0)", "equivalent_wavevectors": 4, "frequency_cm-1": 29, "speed_km_per_s": 4.6, "lifetime_ps": 21, "percent_of_heat": 1.3}, {"branch": 2, "at": "q = (2/11, 1/11, 1/7)", "equivalent_wavevectors": 16, "frequency_cm-1": 35, "speed_km_per_s": 3.4, "lifetime_ps": 9.8, "percent_of_heat": 0.9}, {"branch": 3, "at": "q = (1/11, 0, 1/7)", "equivalent_wavevectors": 8, "frequency_cm-1": 33, "speed_km_per_s": 4.2, "lifetime_ps": 8.6, "percent_of_heat": 0.8}, {"branch": 2, "at": "q = (2/11, 1/11, 0)", "equivalent_wavevectors": 8, "frequency_cm-1": 32, "speed_km_per_s": 4.0, "lifetime_ps": 12, "percent_of_heat": 0.8}, {"branch": 20, "at": "q = (3/11, 2/11, 3/7)", "equivalent_wavevectors": 16, "frequency_cm-1": 305, "speed_km_per_s": 3.9, "lifetime_ps": 8.0, "percent_of_heat": 0.7}, {"branch": 20, "at": "q = (5/11, 2/11, 1/7)", "equivalent_wavevectors": 16, "frequency_cm-1": 305, "speed_km_per_s": 3.9, "lifetime_ps": 7.7, "percent_of_heat": 0.7}, {"branch": 20, "at": "q = (5/11, 2/11, 2/7)", "equivalent_wavevectors": 16, "frequency_cm-1": 305, "speed_km_per_s": 3.9, "lifetime_ps": 7.6, "percent_of_heat": 0.7}, {"branch": 20, "at": "q = (4/11, 2/11, 3/7)", "equivalent_wavevectors": 16, "frequency_cm-1": 305, "speed_km_per_s": 3.9, "lifetime_ps": 7.5, "percent_of_heat": 0.7}], "heat_capacity_weighted_anharmonic_linewidth_percent_of_frequency": 1.9, "cubic_forces_at_classical_thermal_displacements_percent_of_harmonic": 15, "four_phonon_percent_of_heat_carrying_phonons_scattering": 22, "tunnelling_percent_of_conductivity": 8}, "ground_state": {"method": "r²SCAN+rVV10", "program": "dft", "energy_above_hull_meV_per_atom": 0, "magnetic_order": "none"}, "notes_on_the_results": {"notes": ["The conductivity would be 35% higher without four-phonon scattering, and 3% lower in the relaxation-time approximation.", "Our own correction for the longest sound waves, which phono3py's mesh samples poorly, gives 2% of the conductivity.", "Tunnelling isn't calculated again for the mean values without four-phonon scattering, with one isotope of each element and in grains, but is held at 0.35 W/(m K).", "By the fitted force constants, the lowest optical mode at Γ is 67 cm⁻¹, moving the atoms mostly perpendicular to c, with 72% of its kinetic energy on S, 14% on P and 14% on Al; and the lowest mode of the waves that double the cell, at X, is 32 cm⁻¹, moving the atoms mostly perpendicular to c, with 76% of its kinetic energy on S, 12% on Al and 12% on P. Under 40 cm⁻¹ the fit can be off by tens of cm⁻¹, and can hide a weak instability.", "A separate calculation of its harmonic spectrum, by frozen waves, found no imaginary mode at its own wavevectors."]}, "run_times": {"this_property": ["Drawing of randomly displaced supercells: 2 s on 4 vCPUs (AMD EPYC).", "r²SCAN+rVV10 single point, 122 runs: from 4 s (36 atoms, 6 k-points) to 16 s (60 atoms, 2×2×2 k-mesh) on 16 vCPUs (AMD EPYC), summing to 19 min.", "r²SCAN DFPT permittivity and Born charges with their ground state (12 atoms, 36 k-points, further k-points of its own for the field's response): 9 s on 16 vCPUs (Intel Xeon).", "phono3py and FourPhonon, phonon Boltzmann transport with three-phonon scattering and randomly sampled four-phonon processes, after a fit of force constants to given forces (12 atoms, 847 three-phonon q-points): 3.3 min on 16 vCPUs (AMD EPYC).", "Together these used 6.1 vCPU-hours."]}}